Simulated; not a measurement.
{"formula": "Bi2HfF11", "space_group": "Ibam", "property": "orbital make-up of the electronic states", "method": {"name": "r²SCAN, with Löwdin's projections of the states", "program": "our DFT code", "known_error": "In our tests on 61 crystals, our DFT code and VASP agreed within 0.05 eV on a centre and 1 point on a share nine times in ten, but another choice of orbitals often changes a share by 10 to 60% of itself, and typically moves a centre by 0.1 eV, or by 0.3 for an early metal's d and 0.7 for a metal's p."}, "notes": ["Our DFT code projects the states on free atoms' orbitals, made orthogonal by Löwdin's method, and our own script averages over energy, so counts and shares are approximate.", "A shell's centre is the mean energy of the middle 80% of its filled states, over all its element's atoms, and its marks are the means around their 10% and 90% points. Its count includes its share of the bonds, so a formally empty shell has one too.", "What a shell has below the lowest energy that is counted, as in the 2s bands of N, O and F, is left out, so its count can be short.", "Energies are from the Fermi level, and states are counted down to −12 eV, or −17 for Bi 6s. A shell may have gaps between its marks, so its centre is a mean and needn't be a level. Weight in a distant band can pull a mark far out, and the centre too.", "Densities of states are of both spins, and are converged to about 5%, except beside narrow peaks and in dips. Those at the Fermi level are averaged over about 0.1 eV, so beside a steep edge they take in its tail.", "The rest of the states lies in shells that aren't named, such as most elements' outer s, or in no orbital, as between the atoms. Most metals' empty p shells aren't projected on, so their neighbours' counts and shares take in part of that weight.", "These states are calculated without spin–orbit coupling, which would split Bi 6p and Hf 5d."], "caution": "The crystal's structure or ground state is in some doubt; see the notes after the results.", "values": {"filled_shells": {"Bi 6s": {"electrons_per_atom": 1.7, "centre_eV": -7.39, "lower_mark_eV": -10.0, "upper_mark_eV": -0.5}, "Bi 6p": {"electrons_per_atom": 0.9, "centre_eV": -4.78, "lower_mark_eV": -5.7, "upper_mark_eV": -2.8}, "Hf 5d": {"electrons_per_atom": 1.4, "centre_eV": -4.22, "lower_mark_eV": -5.1, "upper_mark_eV": -2.9}, "F 2p": {"electrons_per_atom": 5.6, "centre_eV": -2.96, "lower_mark_eV": -5.0, "upper_mark_eV": -1.6}}, "states_at_the_fermi_level_per_eV_per_atom": 0.22, "mean_states_per_eV_per_atom_in_ranges_from_the_fermi_level": {"−1.5 to 0 eV": 0.21, "−0.3 to 0 eV": 0.22, "0 to 0.3 eV": 0.17, "0 to 1.5 eV": 0.048}, "shares_at_the_fermi_level_percent": {"F 2p": 61, "Bi 6s": 32, "Hf 5d": 3, "Bi 6p": 1, "the rest": 3}, "states_at_the_fermi_level_per_eV_per_atom_of_its_element": {"Bi 6s": 0.5, "Bi 6p": 0.018, "Hf 5d": 0.084, "F 2p": 0.17}}, "structure": {"cell": {"a": 8.157, "b": 10.21, "c": 10.478}, "sites": [["Bi", "8j", 0.1453, 0.3161, 0], ["Hf", "4a", 0, 0, 0.25], ["F", "4d", 0.5, 0, 0], ["F", "8j", 0.1297, 0.7149, 0], ["F", "16k", 0.0938, 0.1682, 0.1507], ["F", "16k", 0.1943, 0.0644, 0.3625]], "relaxed_in": "r²SCAN", "starting_structure": "a calculated one from the Alexandria database"}, "ground_state": {"method": "r²SCAN", "program": "our DFT code", "energy_above_hull_meV_per_atom": 85, "magnetic_order": "none"}, "notes_on_the_results": {"notes": ["Within 1.5 eV of the Fermi level the density of states, per eV and atom and averaged over about 0.1 eV, is highest (0.99) at the lower end of that range. Within 1.5 eV of the Fermi level it is lowest (0.000) at the upper end of that range.", "The remaining notes are on the crystal's structure and ground state.", "The ground state's Fermi level lies about 0.6 eV below a gap of about 4.8 eV, with 2 holes between them for every 28 atoms.", "By the formula's charges, its Bi has a partly filled s shell, so in the real crystal those ions may split into two valences and open a gap. In our tests BaBiO₃, SrBiO₃ and BiO₂ were metals with one Bi site, but had gaps in lower forms with two."]}, "run_times": {"this_property": ["Our DFT code, r²SCAN single point with density of states (28 atoms, 6×6×6 k-mesh, 10×10×10 k-mesh for the density of states): 70 s on 16 vCPUs (AMD EPYC)."]}}